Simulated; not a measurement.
{"formula": "AgGaTe2", "space_group": "I-42d", "property": "sound speeds, the Debye temperature, and rough estimates of the thermal conductivity", "method": {"name": "Christoffel's equation for sound, starting from the crystal as relaxed in MS2", "program": "VASP 6.6.1", "run_in": "MS2", "by_quantity": ["Debye temperature, longitudinal speed of sound, transverse speed of sound: MS2, from the elastic constants"], "in_general": "The elastic constants, from strained cells in the ground state's own method, give the speeds and the Debye temperature. Cahill's model gives the conductivity of a glass, and Slack's formula a rough one for the crystal, with no scattering calculated and the anharmonicity guessed from Poisson's ratio. In our test on 51 measured crystals, with r²SCAN's elastic constants, Slack's was typically off by a factor of 2.6, either way. The ground state's own program gives the stresses. Our own scripts fit the elastic constants to them, and apply the published formulas."}, "structure": {"cell": {"a": 6.29, "c": 12.09}, "sites": [["Ag", "4a", 0, 0, 0], ["Ga", "4b", 0, 0, 0.5], ["Te", "8d", 0.2649, 0.25, 0.125]], "relaxed_in": "MS2", "starting_structure": "a measured one from the Crystallography Open Database"}, "values": {"longitudinal_sound_speed_of_a_polycrystal_in_km/s": 3.47, "shear_sound_speed_of_a_polycrystal_in_km/s": 1.73, "Debye_mean_of_the_sound_speeds_in_km/s": 1.93, "highest_sound_speed_in_any_direction_in_km/s": 3.67, "lowest_sound_speed_in_any_direction_in_km/s": 1.36, "acoustic_impedance_of_a_polycrystal_in_MRayl": 20.8, "Debye_temperature_from_the_elastic_constants_in_K": 185, "least_lattice_thermal_conductivity_at_300_K_by_Cahill's_model_in_W/(m_K)": 0.39, "lattice_thermal_conductivity_at_300_K_by_Slack's_formula_in_W/(m_K)": 1.3}, "notes_on_the_results": {"notes": ["Sound, from the elastic constants by VASP's MS2: in a polycrystal 3.47 km/s lengthwise and 1.73 in shear, from a bulk modulus of 48.1 GPa, a shear modulus of 18.1 GPa and a density of 6.01 g/cm³. Its acoustic impedance is 20.8 MRayl.", "The three waves' speeds in km/s are 3.28, 2.05 and 2.01 along a; 3.18, 2.01 and 2.01 along c. Over all directions they range from 1.36 to 3.67.", "Debye temperature: 185 K, from a mean speed of 1.93 km/s, which is over the single crystal's directions and weights the slowest waves most.", "Cahill's model gives 0.39 W/(m K) at 300 K for the conductivity that its lattice would have as a glass, which is roughly the least that it could have.", "Slack's formula gives 1.3 W/(m K) at 300 K, for 8 atoms in the primitive cell and a Grüneisen parameter of 2.00, which is only guessed from Poisson's ratio, 0.33. No scattering of phonons was calculated."]}, "run_times": {"this_calculation": ["The learned potential PET-OMat, finite-difference Hessian to precondition DFT's relaxation, 5 runs (8 atoms): 9 to 11 s each on 4 vCPUs, summing to 49 s.", "VASP, MS2 relaxation in a fixed cell for the elastic constants, 5 runs (8 atoms, 245 k-points): from 7.8 min (2 steps) to 1.7 h (23 steps) on 16 vCPUs (AMD EPYC), summing to 2.7 h.", "Together these used 43 vCPU-hours."]}}